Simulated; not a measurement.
{"formula": "La2MnNiSi4", "space_group": "Amm2", "property": "magnetic moments under pressure", "method": {"name": "r²SCAN, from cells of slightly less and more volume with the shape and atoms relaxed, at 0 K", "program": "dft", "known_error": "In our tests of r²SCAN on three strongly magnetic metals, the net moment's fall with pressure was within 12% of the measured one in two of them, but three times too small in YFe₂, and in 29 crystals whose d ln m/d ln V was 1 or more, another meta-GGA found no magnetic order in half, and typically differed by a factor of two in the rest."}, "notes": ["The remaining notes are on the crystal's structure and ground state.", "r²SCAN can give a metal moments that are too large, or that the real one lacks, and can choose the wrong order."], "structure": {"cell": {"a": 4.127, "b": 4.245, "c": 17.173}, "sites": [["La", "2a", 0, 0, 0], ["La", "2b", 0.5, 0, 0.2074], ["Mn", "2a", 0, 0, 0.3528], ["Ni", "2b", 0.5, 0, 0.8546], ["Si", "2a", 0, 0, 0.6391], ["Si", "2a", 0, 0, 0.7834], ["Si", "2b", 0.5, 0, 0.4252], ["Si", "2b", 0.5, 0, 0.5672]], "relaxed_in": "r²SCAN", "starting_structure": "a calculated one from the Open Quantum Materials Database"}, "values": {"log_moment_slope_with_log_volume": 0.62, "hydrostatic_bulk_modulus_GPa": 99.7}, "ground_state": {"method": "r²SCAN", "program": "dft", "energy_above_hull_meV_per_atom": 42, "magnetic_order": "antiferromagnetic"}, "notes_on_the_results": {"notes": ["With 2% less and more volume (steps of 0.02 in ln V), and the shape and atoms relaxed, in the same magnetic order, the pressure changes by +2.08 and −1.91 GPa, which is a bulk modulus of 99.7 GPa. Each 1% of volume changes a by 0.35%, b by 0.36% and c by 0.29%.", "The integral of the spin density's size, which is 0.57 μB per atom, changes by −1.30% when squeezed and by +1.16% when stretched, so d ln m/d ln V is 0.62."]}, "run_times": {"this_property": ["r²SCAN relaxation in a fixed cell, 8 runs (16 atoms, 288 k-points, spin-polarised): from 44 s (2 steps) to 2.9 min (4 steps) on 16 vCPUs, summing to 10 min."]}}